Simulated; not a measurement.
{"formula": "La2MgRh3As4", "space_group": "P-4m2", "property": "optical response and colour of a metal", "method": {"name": "r²SCAN", "program": "dft", "known_error": "In our tests on 21 metals, its reflectance near 633 nm missed the measured one by 4 percentage points in the median, but by 19 to 28 in copper, TiN and AuAl₂, and in an earlier test by 38 in VN."}, "notes": ["The spectrum is that of independent particles, without local fields or spin–orbit coupling. The free electrons' damping isn't calculated, but taken as 0.1 eV. The transitions between bands are smeared by 0.1 eV, and their lifetimes, which would smooth peaks and dips, are left out.", "A reflectance is a flat surface's at normal incidence, and the colour is that of its mirror reflection in daylight. They and ε are means over polarisations. The film is free-standing and has that mean ε, and the sunlight is AM1.5G. The sphere is far smaller than the wavelength, and a value for a range is a mean over photon energy. The dip is the lowest clear local minimum from 390 to 750 nm, and its place is only rough.", "r²SCAN misplaces the f levels of La, so the transitions from or to them are unreliable.", "The lowest plasmon is taken as the first energy at which ε₁ rises through zero with an ε₂ under 2, or under 5 if that zero is sharp. The strongest peak of energy loss can lie far higher. Over 8 eV ε₁ often grazes zero, so the plasmon can be many eV wide, and another zero could have counted. Its energy hasn't been tested against measurement."], "values": {"unscreened_plasma_energy_of_free_electrons_eV": 3.79, "least_unscreened_plasma_energy_over_polarisations_eV": 2.54, "polarisation_of_plasmon_and_onset": "across c", "lowest_plasmon_eV": 16.16, "interband_onset_eV": null, "reflectance_percent": {"450 nm": 41, "550 nm": 38, "633 nm": 39, "650 nm": 39}, "permittivity_at_633_nm": {"ε1": 3.2, "ε2": 11}, "dip_in_reflectance": {"wavelength_nm": 580, "reflectance_percent": 38}, "interband_ε2": {"0.5 eV": 42, "0.75 eV": 25, "1 eV": 27, "1.25 eV": 17, "1.5 eV": 13, "2 eV": 11, "3 eV": 13, "5 eV": 8.4}, "colour_CIELAB": {"L*": 68, "a*": 1, "b*": -3, "C*": 3}, "sunlight_absorbed_by_an_opaque_piece_percent": 50, "daylight_through_a_10_nm_film_percent": 37, "width_of_hyperbolic_range_eV": 0.0, "absorption_of_a_small_sphere_in_water_um2_per_um3": {"400 to 700 nm": 16, "700 to 1350 nm": 8.9}, "mean_interband_ε2_from_800_to_2500_nm": 23}, "structure": {"cell": {"a": 4.338, "c": 10.309}, "sites": [["La", "2g", 0, 0.5, 0.2646], ["Mg", "1a", 0, 0, 0], ["Rh", "1b", 0.5, 0.5, 0], ["Rh", "2g", 0, 0.5, 0.6122], ["As", "1c", 0.5, 0.5, 0.5], ["As", "1d", 0, 0, 0.5], ["As", "2g", 0, 0.5, 0.8541]], "relaxed_in": "r²SCAN", "starting_structure": "a calculated one from the Alexandria database"}, "ground_state": {"method": "r²SCAN", "program": "dft", "energy_above_hull_meV_per_atom": 74, "magnetic_order": "none"}, "notes_on_the_results": {"notes": ["The free electrons' plasma energy is 3.79 eV (4.3 across c and 2.5 along c). The plasmon is given for light polarised across c, where the crystal conducts best. That polarisation's ε₁ first rises through zero at 1.73 eV, but with an ε₂ of 9.5 that is too damped to count as a plasmon. The lowest zero that is sharp, or has little loss, is the plasmon at 16.16 eV.", "Up to 8 eV, the mean ε₂ of the transitions between bands has a local peak of 11 at 6.0 eV. For light polarised across c, the ε₂ of the transitions between bands is already over 1 at 0.3 eV, the lowest energy that is looked at, so no onset is given. A clear window, in which it stays under 1 just above the plasmon, is looked for only where the plasmon lies under 5 eV.", "At 633 nm, depending on the polarisation, it reflects 38% across c and 42% along c, a contrast of 4 points.", "The absorption of a small sphere of it in water has no strong, clear peak between 0.5 and 5 eV, but rises to 50 μm² per μm³ by 5 eV. The sphere's plasmon needs ε₁ near −3.5 and a small ε₂.", "From 4.38 eV to 4.86 eV, ε₁ is negative for one polarisation and positive for another, and that is the widest of several such stretches. But to count as hyperbolic it has to be larger in size than ε₂ in both, and no such range is 0.05 eV wide. Within that stretch it comes nearest at 4.48 eV, where ε is 2.0 + 9.3i across c and −0.84 + 10i along c."]}, "run_times": {"this_property": ["r²SCAN single point with independent-particle optics (10 atoms, 294 k-points, 147-point k-mesh for the optics, 169 bands, k·p interpolation between the k-points): 2.0 min on 4 vCPUs (AMD EPYC)."]}}